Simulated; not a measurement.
{"formula": "Sr7Hf(BO3)6", "space_group": "R-3", "property": "point defect", "of": {"defect": "N on O's site", "site": ["O", "18f", 0.0399, 0.1561, 0.3844]}, "method": {"name": "r²SCAN supercell at one k-point, searched from several starting structures in PBEsol, relaxed in VASP, given its energies by single points in our DFT code, corrected for its size, and set against HSE06's band edges", "program": "VASP 6.6.1 for the supercells' structures, with our DFT code for their energies, our DFT code for the band edges and the permittivity, and pydefect 0.10.1 for the correction", "known_error": "Twenty-four acceptors' levels were 0.26 eV from measured ones on average, and mostly too deep; formation energies were 0.5 eV off for Schottky and Frenkel pairs, nearly all in halides, and a like calculation of neutral oxygen vacancies was 0.8 eV off. All those tests but the oxygen vacancies' had VASP's energies for the supercells, and not our DFT code's. The cells weren't relaxed again in our DFT code, which would usually change the energies only slightly. A capture's relaxation and emission peak are more sensitive to that."}, "notes": ["The remaining notes are on the crystal's structure and ground state.", "The gap in r²SCAN is typically 20 to 30% too narrow, by our tests."], "caution": "Some of these results are doubtful; see the notes after them.", "values": {"host_band_gap_eV": 6.12, "stable_charges": [1, 0, -1], "transition_levels": [{"charges": "+1/0", "above_valence_band_eV": null, "below_conduction_band_eV": null}, {"charges": "0/-1", "above_valence_band_eV": 2.3, "below_conduction_band_eV": 3.83}], "formation_energy_with_fermi_level_at_valence_band_top_eV": {"+1": null, "0": 2.59, "-1": 4.89}, "formation_energy_with_fermi_level_in_mid_gap_eV": 1.82, "growth_for_these_energies": {"favours_the_defect": "most", "chemical_potentials_from_elements_at_0_K_eV": {"N": -1.03, "O": -3.45}, "in_equilibrium_with": ["N₂ gas at 1000 K and 1 bar", "solid Sr₃(BO₃)₂ from the Materials Project", "solid BN from the Materials Project", "solid SrHfO₃ from the Materials Project"]}, "unpaired_electrons": {"+1": null, "0": 1, "-1": 0}, "capture_of_a_carrier": {"charge_before": 0, "captures": "electron", "zero_phonon_line_eV": 3.83, "relaxation_energy_eV": 1.24, "mean_phonon_energy_meV": 76, "huang_rhys_factor": 16.3, "classical_barrier_to_nonradiative_capture_eV": 1.34, "emission_peak_if_radiative_eV": 2.58, "emission_width_at_300_K_eV": 0.76}}, "structure": {"cell": {"a": 12.497, "c": 9.413}, "sites": [["Sr", "3a", 0, 0, 0], ["Sr", "18f", 0.0406, 0.4628, 0.316], ["Hf", "3b", 0, 0, 0.5], ["B", "18f", 0.0553, 0.1988, 0.2429], ["O", "18f", 0.0067, 0.7428, 0.7992], ["O", "18f", 0.0399, 0.1561, 0.3844], ["O", "18f", 0.0475, 0.8669, 0.1581]], "relaxed_in": "r²SCAN", "starting_structure": "a calculated one from the Materials Cloud three-dimensional crystals database, as copied in the data set Massive Atomic Diversity"}, "ground_state": {"method": "r²SCAN", "program": "our DFT code", "energy_above_hull_meV_per_atom": 0, "magnetic_order": "none"}, "notes_on_the_results": {"notes": ["Charges from +1 to −1 were calculated, in a supercell of 64 atoms whose images lie 9.6 Å apart. There, at one mean-value k-point, away from Γ, VASP relaxed eleven defect structures with PBEsol, and then, with r²SCAN, the best at each charge that the defect held. A relaxation stops, often at its first step in the second functional, once it is predicted to gain under 4 meV more in the first or 8 meV in the second, and that gain is counted. One that runs out of steps may have up to 50 meV left. The size correction (after Kumagai and Oba) uses a static permittivity of 10.5 to 11.1 by axis. Of three sites it is on the one that is lowest at a charge of −1, by 0.77 and 0.95 eV in PBEsol. Its other charges were started only there, and on another site its levels may differ.", "Aligned by the mean electrostatic potential, HSE06's valence-band top lies 0.83 eV below r²SCAN's, and its conduction-band bottom 0.30 eV above r²SCAN's, whose gap is 4.99 eV with the supercell's settings. These values leave out spin–orbit coupling, which hardly changes the ground state's gap. Unless it is said below, a deep level stays put while those edges move, so its depth changes by that edge's shift.", "The formation energies and levels are from single points in our DFT code with r²SCAN, at the same k-point, on the structures that VASP relaxed: the perfect cell's and the defect's at charges of +1, 0 and −1. The elements' energies are our DFT code's too, as the chemical potentials are. The structures, the spins, the orbitals that decide which states count and the relaxation that follows a capture are VASP's. So are r²SCAN's own gap and band edges above, and the energy by which the perfect crystal traps a carrier, which therefore compares only roughly with the energies here.", "At a charge of −1, it has 1 B at 1.43 Å and 1 Hf at 1.99 Å, where O had 1 B at 1.41 Å and 1 Hf at 2.07 Å. At a charge of 0, with one unpaired electron and 68% of the atoms' spin on one N, it has 1 B at 1.44 Å and 1 Hf at 2.13 Å, where O had 1 B at 1.41 Å and 1 Hf at 2.07 Å. At a charge of +1, it has 1 B at 1.40 Å, 1 O at 1.70 Å and 1 Hf at 2.22 Å, where O had 1 B at 1.41 Å and 1 Hf at 2.07 Å, and lies 0.4 Å off the site.", "At a charge of 0 the defect can capture an electron from the conduction-band bottom, which frees 3.83 eV. The atoms then move, by 2.4 amu^½ Å in mass-weighted distance, and give 1.24 eV to phonons, so the emission peaks at 2.58 eV. Of that relaxation, 0.49 eV is the correction for the cell's size, mostly for the ions' polarisation beyond it. The motion and its forces are only those within the cell. By the forces that set off that motion, the phonons' mean energy is 76 meV, and so the Huang–Rhys factor is 16. That makes the band 0.72 eV wide at half its height in the cold, and 0.76 eV at 300 K. The two states' parabolas cross 1.3 eV up, which is the classical barrier to capture without light. Any error in HSE06's gap passes into these energies. Stiff modes rule the phonons' mean energy, so the Huang–Rhys factor is a lower bound. The electron is taken from its band's edge, though by this method it first traps itself in this crystal, by 0.88 eV, which would lower the zero-phonon line by as much. In our tests in GaN, this method's emission peaks were 0.15 to 0.9 eV too low.", "N₂ and O₂ are taken as no richer than at 1000 K and 1 bar, and all else is at 0 K. With the Fermi level less than 1.24 eV below the conduction-band bottom its energy is below zero, so it would form until it had pushed the Fermi level back.", "The level (+1/0) lies inside r²SCAN's own valence band, and would leave the gap if it moved with that edge to HSE06's. By this method, the last hole at a charge of +1 is bound hardly more deeply, if at all, than one that traps itself in the perfect crystal, which gains 1.04 eV with its self-interaction avoided. So it may belong or pass to the host, and that charge may not be stable. Only the nearest neighbours are listed, so longer bonds may be left out. HSE06 often makes so wide a gap too narrow, by a few tenths of an eV or, in the widest, by over 2 eV, so levels may lie further from one edge or both than is given, and one just inside the true gap may be missed. The edges' error also passes into the formation energies of charged states, and of those with a shallow or localised carrier.", "With two or more holes, this defect may have a lower structure than the search found, since the atoms around it can then bond or move in more ways than were tried. So the values that this is likeliest to change aren't given, and the others are for the structures that were found."]}, "run_times": {"this_property": ["Our DFT code, HSE06 single point with band energies (32 atoms, 3×3×3 k-mesh, bands at 1 k-point): 1.9 min on 16 vCPUs (AMD EPYC).", "Our DFT code, r²SCAN single point with band energies (32 atoms, 54 k-points, bands at 4 k-points): 10 s on 16 vCPUs (AMD EPYC).", "Our DFT code, r²SCAN DFPT Γ-point phonons, permittivity and Born charges with their ground state (32 atoms, 3×3×3 k-mesh, further k-points of its own for the field's response): 76 s on 16 vCPUs (AMD EPYC).", "pydefect, finite-size charge corrections, 12 runs: 2 to 3 s each on 4 vCPUs (AMD EPYC), summing to 29 s.", "Our DFT code, r²SCAN single point, 4 runs (64 atoms, 1 k-point): from 16 s (charged cell) to 53 s (spin-polarised) on 4 vCPUs (Intel Xeon), summing to 1.9 min.", "Its runs, timed or not, include those on the perfect crystal, and any on an element, but not those behind its hull of competing phases."]}}